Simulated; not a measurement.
{"formula": "Mg3Zn4Ga4", "space_group": "Immm", "property": "electric field gradients and quadrupole couplings", "method": {"name": "r²SCAN", "program": "dft", "known_error": "In our tests on 74 crystals, 83 quadrupole couplings of various elements lay typically 10% from the measured ones, and within 25% four times in five, though small ones can be far off."}, "notes": ["The gradients are for atoms at rest. Vzz is the tensor's principal value of largest size. A coupling is the size of eQVzz/h, for the isotope's tabulated quadrupole moment Q (Stone, IAEA, INDC(NDS)-0833, 2021). A site's number counts its element's sites in the structure's order."], "caution": "Some of these results are doubtful; see the notes after them.", "values": {"sites": {"Mg1": {"Vzz_1e21_V_per_m2": 0.32, "asymmetry": 0.57, "isotope": "25Mg", "quadrupole_coupling_size_MHz": 1.52, "highest_NQR_line_MHz": 0.433}, "Mg2": {"Vzz_1e21_V_per_m2": -0.24, "asymmetry": 0.44, "isotope": "25Mg", "quadrupole_coupling_size_MHz": 1.17, "highest_NQR_line_MHz": 0.34}, "Zn1": {"Vzz_1e21_V_per_m2": 3.5, "asymmetry": 0.08, "isotope": "67Zn", "quadrupole_coupling_size_MHz": 10.3, "highest_NQR_line_MHz": 3.1}, "Zn2": {"Vzz_1e21_V_per_m2": 7.33, "asymmetry": 0.01, "isotope": "67Zn", "quadrupole_coupling_size_MHz": 21.6, "highest_NQR_line_MHz": 6.49}, "Ga1": {"Vzz_1e21_V_per_m2": 10.1, "asymmetry": 0.13, "Vzz_axis": "along a", "isotope": "69Ga", "quadrupole_coupling_size_MHz": 41.9, "highest_NQR_line_MHz": 21.0}, "Ga2": {"Vzz_1e21_V_per_m2": 7.04, "asymmetry": 0.61, "Vzz_axis": "along a", "isotope": "69Ga", "quadrupole_coupling_size_MHz": 29.1, "highest_NQR_line_MHz": 15.4}}}, "structure": {"cell": {"a": 3.364, "b": 4.264, "c": 26.56}, "sites": [["Mg", "2a", 0, 0, 0], ["Mg", "4j", 0.5, 0, 0.3605], ["Zn", "4i", 0, 0, 0.2611], ["Zn", "4j", 0.5, 0, 0.0927], ["Ga", "4i", 0, 0, 0.4529], ["Ga", "4j", 0.5, 0, 0.185]], "relaxed_in": "r²SCAN", "starting_structure": "a calculated one from the Alexandria database"}, "ground_state": {"method": "r²SCAN", "program": "dft", "energy_above_hull_meV_per_atom": 54, "magnetic_order": "none"}, "notes_on_the_results": {"notes": ["By Löwdin's projections, Ga1's p orbital along the axis of Vzz holds 0.88 electrons, and the two across it 1.14 each on average; Ga2's p orbital along the axis of Vzz holds 0.95 electrons, and the two across it 1.25 each on average. These counts move charge from anions to cations, so they compare only between sites with like neighbours, and to about 0.03 electron. In our tests such counts followed large changes of a gradient, but not always those of about 10%.", "At Mg1, Mg2, Zn1 and Zn2, a coarser mesh of k-points may change the gradient by up to a quarter, or by 0.04 × 10²¹ V/m² where it is small."]}, "run_times": {"this_property": ["r²SCAN single point with electric field gradients (11 atoms, 1,040 k-points): 17 s on 16 vCPUs (AMD EPYC).", "r²SCAN single point with electric field gradients (11 atoms, 480 k-points): 33 s on 4 vCPUs (AMD EPYC).", "r²SCAN single point (11 atoms, 480 k-points): 45 s on 4 vCPUs (AMD EPYC).", "Together these used 9.7 vCPU-minutes."]}}